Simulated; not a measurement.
{"formula": "Ba5Ti2N6", "space_group": "P-1", "property": "vacancy", "of": {"defect": "Ti vacancy", "site": ["Ti", "2i", 0.4452, 0.6529, 0.3081], "charge": 0}, "method": {"name": "r²SCAN supercell, relaxed in a fixed cell", "program": "dft", "known_error": "In 25 pure metals the vacancy's energy was 0.3 eV from the measured one on average and up to 1.1 eV off, and five vacancies other than O's in compounds with a gap were 0.2 to 1.1 eV too low; no alloy or metallic compound was checked, and of magnetic compounds only two oxides, whose O vacancies were 0.3 and 0.9 eV too high."}, "notes": ["It is in a supercell of 78 atoms that repeats every 10.7 Å.", "In the compound the chemical potential of Ti is at most its element's, and wherever it is lower, the vacancy costs less by as much.", "Only the neutral defect was calculated, though in a crystal with a gap a charged one may cost less.", "An element's sites are numbered in the order in which the structure lists them.", "The remaining notes are on the crystal's structure and ground state.", "The gap in r²SCAN is typically 20 to 30% too narrow, by our tests."], "structure": {"cell": {"a": 6.546, "b": 9.455, "c": 9.835, "alpha": 106.36, "beta": 101.71, "gamma": 108.93}, "sites": [["Ba", "2i", 0.0369, 0.224, 0.047], ["Ba", "2i", 0.1588, 0.3626, 0.446], ["Ba", "2i", 0.1934, 0.4834, 0.8593], ["Ba", "2i", 0.2071, 0.9464, 0.3973], ["Ba", "2i", 0.4248, 0.0906, 0.8753], ["Ti", "2i", 0.4452, 0.6529, 0.3081], ["Ti", "2i", 0.469, 0.7426, 0.7081], ["N", "2i", 0.2331, 0.7453, 0.795], ["N", "2i", 0.2432, 0.6623, 0.1491], ["N", "2i", 0.2548, 0.1986, 0.6659], ["N", "2i", 0.2632, 0.0665, 0.1767], ["N", "2i", 0.3746, 0.7175, 0.4964], ["N", "2i", 0.4557, 0.4369, 0.2734]], "relaxed_in": "r²SCAN", "starting_structure": "a calculated one from the Materials Project"}, "values": {"formation_energy_with_its_atom_put_in_its_element_eV": 6.73, "the_same_with_no_atom_moved_eV": 12.34, "element_as": "ω-Ti (space group P6/mmm, lower in r²SCAN than its usual form)", "change_of_net_moment_muB": 2.0}, "ground_state": {"method": "r²SCAN", "program": "dft", "energy_above_hull_meV_per_atom": 0, "magnetic_order": "none"}, "notes_on_the_results": {"notes": ["Of the sites that DFT relaxed, the cheapest is Ti1.", "Relaxing moves the nearest atoms: 4 N by 0.30 to 0.49 Å outwards. That counts only the distance from the site, and the whole move is up to 3.24 Å. The distances that shorten by 0.4 Å or more, to under 3.6 Å, are 1 N–N from 3.04 to 1.25 Å, 1 Ba–N from 2.95 to 2.55 Å, 1 Ba–N from 4.70 to 2.66 Å, 1 Ba–N from 3.52 to 2.79 Å, 1 Ba–N from 5.66 to 2.81 Å, 1 Ba–N from 5.10 to 2.93 Å and 4 more, which may include new bonds. One further Ba atom moves by 0.8 Å.", "The crystal's gap in r²SCAN is 1.82 eV, and the vacancy leaves 1.0 electrons in it, about 0.5 eV above the valence band, and 1.0 empty states in it, about 1.4 eV above the valence band. Further empty levels lie down to about 0.2 eV under the conduction band, and further filled levels lie up to about 0.1 eV above the valence band.", "One Ba lies 8.3 Å away, about as far as the supercell reaches, yet its bond to one N, which is 8.0 Å from the defect, goes from 3.07 to 3.19 Å. So the distortion may be that of the defect and its copies together, and a lone one's may differ. A learned potential (PET-OMat) gave DFT its first guesses. It also pushed the atoms around this vacancy to look for other minima, and the lowest that it reached in that way led DFT to a higher form. 20 further starting structures for DFT had a new bond or two between the vacancy's anions, or one anion moved into the empty site. One of the second kind gave the lowest form. Also relaxed: Ti1 from a pushed guess, 0.24 eV higher (its largest move is N's 2.10 Å, its shortest new contact is N–N at 1.25 Å and its highest filled level lies about 0.4 eV above the valence band); Ti2 from a pushed guess, 0.74 eV higher (its largest move is N's 1.11 Å, its shortest new contact is N–N at 1.25 Å and its highest filled level lies about 0.4 eV above the valence band); Ti1 from a starting structure with bonded anions, 0.88 eV higher (its largest move is N's 2.36 Å and its shortest new contact is N–N at 1.23 Å); Ti1 from a starting structure with bonded anions, 1.36 eV higher; Ti2 from a starting structure with bonded anions, 1.39 eV higher; Ti1 from the undistorted crystal, 1.49 eV higher; Ti1 from a starting structure with an anion in the empty site, 1.66 eV higher; Ti2 from a starting structure with bonded anions, 1.68 eV higher; Ti2 from a starting structure with an anion in the empty site, 1.83 eV higher; Ti2 from a starting structure with bonded anions, 1.88 eV higher; Ti1 from a starting structure with an anion in the empty site, 1.88 eV higher; Ti2 from a starting structure with an anion in the empty site, 1.93 eV higher; and 6 more."]}, "run_times": {"this_property": ["The learned potential PET-OMat, relaxations of a supercell with a vacancy (77 atoms, 2 defect positions): 2.0 min on 16 vCPUs (AMD EPYC).", "r²SCAN relaxation in a fixed cell, 41 runs (6 k-points): from 69 s (78 atoms, 8 steps) to 11 min (77 atoms, spin-polarised, 16 steps) on 16 vCPUs, summing to 1.8 h.", "r²SCAN single point, 72 runs (77 atoms, spin-polarised): from 29 s to 5.0 min (both of those: 6 k-points) on 16 vCPUs, summing to 1.9 h.", "r²SCAN single point, 2 runs (26 atoms): 16 s (18 k-points) and 20 s (36 k-points) on 4 vCPUs.", "Together these used 59 vCPU-hours.", "Its runs, timed or not, include those on the perfect crystal, but not any shared ones behind its element's energy."]}}